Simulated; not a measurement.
{"formula": "Ba3(BO3)As", "space_group": "P6_3/mmc", "property": "Seebeck coefficient against doping and temperature", "of": {"carriers": "electrons"}, "method": {"name": "Boltzmann equation at a constant relaxation time, on HSE06's bands with spin–orbit coupling, as our own script fitted them to its levels and r²SCAN's", "program": "The DFT code and BoltzTraP2 26.3.1", "known_error": "In our only tests with gaps over 1 eV in r²SCAN, on three oxides and TiCoSb, whose gaps reach 2.2 eV, it fell short of all 14 measured coefficients, typically by a third. Our checks add no k-points between the lines that a note describes, so a value can occasionally be off by several times what they show, above all where many bands cross near an edge, as in a supercell."}, "notes": ["Each mass is that of one parabolic band with as many electrons and the same conductivity or Seebeck coefficient.", "The values without an axis are for grains of all orientations side by side.", "While one sign of carrier conducts, the coefficient depends on how the relaxation time changes with energy, and not on its length. The second set of values has scattering in proportion to the density of states, which in doped crystals missed measurements by more, nearly always falling short, and sometimes had the wrong sign.", "Doping only moves the Fermi level in the static crystal's bands, which is crude at 10²¹ per cm³. Phonon drag and polarons are left out, and whether the crystal can be so doped or so heated isn't calculated.", "The remaining notes are on the crystal's structure and ground state.", "The gap in r²SCAN is typically 20 to 30% too narrow, by our tests."], "values": {"net_doping_per_cm3": [1e+18, 1e+19, 1e+20, 1e+21], "seebeck_coefficient_microvolt_per_K": {"300 K": [-577, -380, -195, -79], "600 K": [-690, -492, -298, -138], "900 K": [-754, -556, -359, -178]}, "seebeck_coefficient_with_scattering_by_density_of_states_microvolt_per_K": {"300 K": [-515, -319, -139, null], "600 K": [-610, -412, -219, -57], "900 K": [-677, -479, -284, -115]}, "seebeck_coefficient_by_axis_microvolt_per_K": {"a": {"300 K": [-581, -384, -198, -96], "600 K": [-711, -513, -321, -165], "900 K": [-781, -583, -387, -204]}, "c": {"300 K": [-575, -378, -192, -66], "600 K": [-674, -476, -282, -114], "900 K": [-730, -532, -335, -151]}}, "conductivity_over_relaxation_time_1e18_per_ohm_m_s": {"300 K": [0.026, 0.26, 2.5, 20], "600 K": [0.022, 0.22, 2.1, 18], "900 K": [0.018, 0.18, 1.7, 15]}, "conductivity_over_relaxation_time_by_axis_1e18_per_ohm_m_s": {"a": {"300 K": [0.015, 0.15, 1.4, 13], "600 K": [0.013, 0.13, 1.3, 13], "900 K": [0.012, 0.12, 1.2, 12]}, "c": {"300 K": [0.048, 0.48, 4.6, 35], "600 K": [0.038, 0.38, 3.7, 28], "900 K": [0.028, 0.28, 2.7, 22]}}, "fermi_level_above_the_conduction_band_bottom_eV": {"300 K": [-0.1, -0.04, 0.03, 0.16], "600 K": [-0.28, -0.16, -0.03, 0.13], "900 K": [-0.48, -0.3, -0.12, 0.08]}, "conductivity_mass_in_electron_masses": {"300 K": [1.1, 1.1, 1.1, 1.4], "600 K": [1.3, 1.3, 1.3, 1.6], "900 K": [1.6, 1.6, 1.6, 1.9]}, "seebeck_mass_in_electron_masses": {"300 K": [1.9, 1.9, 2.0, 2.7], "600 K": [2.3, 2.3, 2.3, 2.7], "900 K": [2.5, 2.5, 2.5, 2.6]}, "highest_power_factor_over_relaxation_time_1e10_W_per_m_K2_s": {"300 K": 13, "600 K": 34, "900 K": 48}, "doping_at_that_power_factor_per_cm3": {"300 K": 1e+21, "600 K": 1e+21, "900 K": 1e+21}, "seebeck_coefficient_at_that_power_factor_microvolt_per_K": {"300 K": -79, "600 K": -138, "900 K": -178}, "with_a_coefficient_of_at_least_100_microvolt_per_K": {"highest_power_factor_over_relaxation_time_1e10_W_per_m_K2_s": {"300 K": null}, "doping_at_that_power_factor_per_cm3": {"300 K": null}, "seebeck_coefficient_at_that_power_factor_microvolt_per_K": {"300 K": null}}, "gap_of_these_bands_eV": 2.29}, "structure": {"cell": {"a": 5.534, "c": 13.914}, "sites": [["Ba", "2b", 0, 0, 0.25], ["Ba", "4f", "1/3", "2/3", 0.6021], ["B", "2c", "1/3", "2/3", 0.25], ["As", "2a", 0, 0, 0], ["O", "6h", 0.4782, 0.9564, 0.25]], "relaxed_in": "r²SCAN", "starting_structure": "a measured one from the Crystallography Open Database"}, "ground_state": {"method": "r²SCAN", "program": "dft", "energy_above_hull_meV_per_atom": 0, "magnetic_order": "none"}, "notes_on_the_results": {"notes": ["The bands are r²SCAN's, corrected by a fit to HSE06's own levels at 36 k-points. Near the edges the fit misses a point that is left out of it by about 6 meV, on average.", "The bands have a gap of 2.29 eV, against a gap of 1.82 eV in r²SCAN with spin–orbit coupling.", "The sums count the calculated bands' states within 1.2 eV of the band edges, with BoltzTraP2's limit on the Fermi function's argument (fd._FD_XMAX) set to 60. For the second set, our script finds the mean squared velocity at each energy in bins of 0.005 meV, on up to eight randomly shifted k-meshes.", "BoltzTraP2 interpolated the bands from 434 k-points that symmetry leaves distinct, and misses further points near the edges by about 2 meV. The crystal's lattice planes lie up to 13.9 Å apart, so each k-point near a band edge was put on a line of 12 across the zone, at right angles to those planes. As a check, the sums were repeated with lines of half as many, and with a Fourier series that is smoother from one line to the next, each time with other random shifts. That changes the given tables of Seebeck coefficients and conductivities by 5% or less, with a coefficient's size taken as at least 86 μV/K and at most 500. Any that it changes by over 5%, or doesn't give, is null, as is an axis's coefficient wherever its conductivity is. So is any mass or power factor that rests on one, or itself changes by over 10%, or whose best doping isn't settled.", "The highest power factor is sought among the dopings of 10¹⁷ to 10²¹ per cm³ that give the coefficient the carriers' own sign, and leave the Fermi level within 0.5 eV of the gap. At 300, 600 and 900 K it is still rising at one of those limits. At 300 K its coefficient is under 100 μV/K in size, so the carriers' own conduction of heat would leave a poor thermoelectric."]}, "run_times": {"this_property": ["r²SCAN+SOC single point with band energies, 9 runs (16 atoms, 32 k-points): from 10 s (bands at 3 k-points) to 2.5 min (bands at 97 k-points) on 16 vCPUs, summing to 9.4 min.", "Gaussian-process model of a hybrid's correction to the bands, 3 runs: 2 s each on 4 vCPUs, summing to 6 s.", "HSE06+SOC single point with band energies, 3 runs (16 atoms, 18 k-points, light settings): from 91 s (bands at 9 k-points) to 2.2 min (bands at 12 k-points) on 32 vCPUs (AMD EPYC), summing to 5.5 min.", "BoltzTraP2, band interpolation and Boltzmann transport, 3 runs (16 atoms, 12 bands): from 13 s (407 irreducible k-points) to 15 s (434 irreducible k-points) on 4 vCPUs (Intel Xeon), summing to 43 s.", "Together these used 5.5 vCPU-hours."]}}